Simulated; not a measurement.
{"formula": "La4Ag", "space_group": "I4/mmm", "property": "magnetic moments under pressure", "method": {"name": "r²SCAN, from cells of slightly less and more volume with the shape and atoms relaxed, at 0 K", "program": "dft", "known_error": "In our tests of r²SCAN on three strongly magnetic metals, the net moment's fall with pressure was within 12% of the measured one in two of them, but three times too small in YFe₂, and in 29 crystals whose d ln m/d ln V was 1 or more, another meta-GGA found no magnetic order in half, and typically differed by a factor of two in the rest."}, "notes": ["The remaining notes are on the crystal's structure and ground state.", "r²SCAN can give a metal moments that are too large, or that the real one lacks, and can choose the wrong order."], "values": {"log_moment_slope_with_log_volume": 0.86, "hydrostatic_bulk_modulus_GPa": 33.1}, "structure": {"cell": {"a": 3.82, "c": 23.528}, "sites": [["La", "4e", 0, 0, 0.1947], ["La", "4e", 0, 0, 0.419], ["Ag", "2a", 0, 0, 0]], "relaxed_in": "r²SCAN", "starting_structure": "a calculated one from the Alexandria database"}, "ground_state": {"method": "r²SCAN", "program": "dft", "energy_above_hull_meV_per_atom": 0, "magnetic_order": "ferromagnetic"}, "notes_on_the_results": {"notes": ["With 2% less and more volume (steps of 0.02 in ln V), and the shape and atoms relaxed, in the same magnetic order, the pressure changes by +0.68 and −0.65 GPa, which is a bulk modulus of 33.1 GPa. Each 1% of volume changes a by 0.36% and c by 0.28%.", "The integral of the spin density's size, which is 0.68 μB per atom, changes by −1.85% when squeezed and by +1.59% when stretched, so d ln m/d ln V is 0.86. The net moment changes by +0.017 and −0.017 μB per formula unit."]}, "run_times": {"this_property": ["r²SCAN relaxation in a fixed cell, 5 runs (5 atoms, 675 k-points, spin-polarised): from 19 s (1 step) to 40 s (3 steps) on 16 vCPUs (Intel Xeon), summing to 2.5 min."]}}